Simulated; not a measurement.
{"formula": "CaNpRh5P2", "space_group": "P4/mmm", "property": "orbital make-up of the electronic states", "method": {"name": "r²SCAN, with Löwdin's projections of the states", "program": "our DFT code", "known_error": "In our tests on 61 crystals, our DFT code and VASP agreed within 0.05 eV on a centre and 1 point on a share nine times in ten, but another choice of orbitals often changes a share by 10 to 60% of itself, and typically moves a centre by 0.1 eV, or by 0.3 for an early metal's d and 0.7 for a metal's p."}, "notes": ["Our DFT code projects the states on free atoms' orbitals, made orthogonal by Löwdin's method, and our own script averages over energy, so counts and shares are approximate.", "A shell's centre is the mean energy of the middle 80% of its filled states, over all its element's atoms, and its marks are the means around their 10% and 90% points. Its count includes its share of the bonds, so a formally empty shell has one too.", "Energies are from the Fermi level, and states are counted down to −12 eV, or −17 for Np 6d and P 3p. A shell may have gaps between its marks, so its centre is a mean and needn't be a level. Weight in a distant band can pull a mark far out, and the centre too.", "In reality the 5f states of Np are much changed by spin–orbit coupling and by correlation, which are left out, so their figures are only a rough guide.", "Densities of states are of both spins, and are converged to about 5%, except beside narrow peaks and in dips. Those at the Fermi level are averaged over about 0.1 eV, so beside a steep edge they take in its tail.", "The rest of the states lies in shells that aren't named, such as most elements' outer s, or in no orbital, as between the atoms. Most metals' empty p shells aren't projected on, so their neighbours' counts and shares take in part of that weight.", "The empty d shell of Ca is projected on for the shares, and not for the counts.", "The d shells of Ca and Np are wide enough to take in part of the neighbours' states, so their weight in the filled states and at the Fermi level can be too high.", "The remaining notes are on the crystal's structure and ground state.", "A partly filled 5f shell has several states in r²SCAN, and a calculation can end in one that is up to 0.1 eV per atom above the lowest, with another gap and another ranking of the magnetic orders. In our tests, r²SCAN's volumes for metals with moments on uranium, plutonium or americium ran from 6% too small to 15% too large.", "The ground state's moments on neptunium are the spins alone, without the orbital moments that spin–orbit coupling brings. The real moments on neptunium, and their order, may be quite different, and in many such metals they vanish.", "DFT can miss strong correlation in the 5f bands of neptunium, so the real states at the Fermi level may be quite different.", "r²SCAN can give a metal moments that are too large, or that the real one lacks, and can choose the wrong order."], "caution": "The crystal's structure or ground state is in some doubt; see the notes after the results.", "structure": {"cell": {"a": 4.059, "c": 8.795}, "sites": [["Ca", "1a", 0, 0, 0], ["Np", "1b", 0, 0, 0.5], ["Rh", "1d", 0.5, 0.5, 0.5], ["Rh", "4i", 0, 0.5, 0.2623], ["P", "2h", 0.5, 0.5, 0.1392]], "relaxed_in": "r²SCAN", "starting_structure": "a calculated one from the Alexandria database"}, "values": {"filled_shells": {"Np 6d": {"electrons_per_atom": 2.8, "centre_eV": -3.0, "lower_mark_eV": -4.9, "upper_mark_eV": -0.9}, "Np 5f": {"electrons_per_atom": 3.9, "centre_eV": -1.1, "lower_mark_eV": -3.0, "upper_mark_eV": -0.4}, "Rh 4d": {"electrons_per_atom": 8.3, "centre_eV": -2.81, "lower_mark_eV": -5.1, "upper_mark_eV": -1.1}, "P 3p": {"electrons_per_atom": 3.6, "centre_eV": -5.04, "lower_mark_eV": -7.0, "upper_mark_eV": -1.5}}, "states_at_the_fermi_level_per_eV_per_atom": 0.41, "mean_states_per_eV_per_atom_in_ranges_from_the_fermi_level": {"−1.5 to 0 eV": 0.84, "−0.3 to 0 eV": 0.48, "0 to 0.3 eV": 0.38, "0 to 1.5 eV": 0.61}, "shares_at_the_fermi_level_percent": {"Rh 4d": 46, "Np 5f": 13, "P 3p": 11, "Np 6d": 6, "Ca 3d": 4, "the rest": 20}, "states_at_the_fermi_level_per_eV_per_atom_of_its_element": {"Ca 3d": 0.13, "Np 6d": 0.22, "Np 5f": 0.49, "Rh 4d": 0.34, "P 3p": 0.2}}, "ground_state": {"method": "r²SCAN", "program": "our DFT code", "energy_above_hull_meV_per_atom": 0, "magnetic_order": "antiferromagnetic", "kind_of_order_is_decided_in_this_method": false}, "notes_on_the_results": {"notes": ["Within 1.5 eV of the Fermi level the density of states, per eV and atom and averaged over about 0.1 eV, is highest (1.49) at the lower end of that range. Within 1.5 eV of the Fermi level it is lowest (0.37) at +0.10 eV.", "The remaining notes are on the crystal's structure and ground state.", "The magnetic order is undecided, since the lowest states are too close to rank with confidence.", "In its magnetic order, a distortion strains the crystal by up to 0.2%, which is averaged out in the structure that is given."]}, "run_times": {"this_property": ["Our DFT code, r²SCAN single point with density of states, 2 runs (18 atoms, 225 k-points, 1,296-point k-mesh for the density of states, spin-polarised): 2.1 to 2.3 min each on 16 vCPUs (Intel Xeon).", "Of these, the runs added for the analysis of the shells (methods run: r²SCAN) used 37 vCPU-minutes.", "Of these, the runs added for the analysis of the Fermi level (methods run: r²SCAN) used 34 vCPU-minutes.", "A calculation may also rest on runs that weren't added for it."]}}